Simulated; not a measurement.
{"formula": "Ce5Ge3C", "space_group": "Pm", "property": "magnetic ground state among collinear orders", "method": {"name": "r²SCAN", "program": "dft", "known_error": "On compounds of Ce, Yb and the actinides in our tests, it told rightly whether a magnet has a net moment or is an antiferromagnet in 29 of 41, and gave moments to 30 of 43 that have no magnetic order."}, "notes": ["The moments are spins alone, and a site's is that within a sphere whose radius is about 0.4 of its atom's shortest bond.", "A label such as Ce8 counts that element's sites, in the structure's order.", "The polarisation is averaged over about 0.1 eV.", "r²SCAN leaves the 4f electron of trivalent Ce at the Fermi level, which can make an insulator a metal. A partly filled 4f shell has several states in r²SCAN, and a calculation can end in one that is up to 0.1 eV per atom above the lowest.", "r²SCAN can give a metal moments that are too large, or that the real one lacks, and can choose the wrong order.", "The moment on Ce is the spin alone, without the orbital moment, which opposes the spin and is usually larger."], "caution": "Some of these results are doubtful; see the notes after them.", "values": {"magnetic_order": "ferromagnetic", "kind_of_order_is_decided_in_this_method": true, "net_moment_μB_per_formula_unit": 4.0, "magnetisation_T": 0.22, "site_moments_μB": {"Ce8": 0.87, "Ce7": 0.85, "Ce2": 0.67, "Ce4": 0.61, "Ce5": 0.69, "Ce1": 0.17, "Ce3": 0.68, "Ce6": 0.6, "Ge1": -0.08, "Ge4": -0.08, "Ge6": -0.08, "Ge2": -0.08, "Ge3": -0.08, "Ge5": -0.08, "C": -0.08}, "spin_polarisation_at_fermi_level_percent": 91, "list_of_orders": [{"order": "parallel spins", "energy_meV_per_magnetic_atom": 0}, {"order": "parallel spins with another filling of the orbitals", "energy_meV_per_magnetic_atom": 5.1}, {"order": "spins opposed in none of the Ce–Ce pairs at 3.21 Å, 2/3 at 3.45 Å and 1/3 at 3.78 Å", "energy_meV_per_magnetic_atom": 11.0}, {"order": "spins opposed in none of the Ce–Ce pairs at 3.21 Å, none at 3.45 Å and all at 3.78 Å", "energy_meV_per_magnetic_atom": 18.7}]}, "structure": {"cell": {"a": 8.845, "b": 6.38, "c": 8.847, "beta": 119.94}, "sites": [["Ce", "1a", 0, 0, 0], ["Ce", "1a", 0.2188, 0, 0.4492], ["Ce", "1a", 0.4495, 0, 0.2256], ["Ce", "1b", 0.2213, 0.5, 0.9964], ["Ce", "1b", 0.4443, 0.5, 0.4488], ["Ce", "1b", 0.9925, 0.5, 0.2191], ["Ce", "2c", 0.5536, 0.2763, 0.8883], ["Ce", "2c", 0.8861, 0.2247, 0.5554], ["Ge", "1a", 0.2302, 0, 0.8313], ["Ge", "1a", 0.6121, 0, 0.6267], ["Ge", "1a", 0.8174, 0, 0.2082], ["Ge", "1b", 0.2072, 0.5, 0.6121], ["Ge", "1b", 0.622, 0.5, 0.2331], ["Ge", "1b", 0.8281, 0.5, 0.8182], ["C", "2c", 0.215, 0.2483, 0.2171]], "relaxed_in": "r²SCAN", "starting_structure": "a calculated one from the Materials Project"}, "ground_state": {"method": "r²SCAN", "program": "dft", "energy_above_hull_meV_per_atom": 38}, "notes_on_the_results": {"notes": ["By their coarse meshes of k-points, the list's energies can be several meV off.", "The crystal's relaxation began in space group P6_3/mcm with 18 atoms in the primitive cell, and didn't keep that symmetry.", "This is the lowest state found from ten collinear starts. The list's distances and energies, per magnetic atom, are from rougher runs with fewer k-points, on the structure to which parallel spins first relaxed. The list leaves out further states, from +5.1 up. The atoms that count as magnetic here are 9/10 of the Ce.", "Parallel spins gain 6.2 meV per magnetic atom by a distortion that changes the crystal's symmetry, to which an opposed start led. Much of that gain may come from another filling of the f orbitals, and not from the atoms' moves. No other order was obtained there, so none is compared with it."]}}